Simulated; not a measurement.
{"formula": "MgAgAu2Zn", "space_group": "P2_1/m", "property": "relaxed structure and formation energy", "method": {"name": "r²SCAN", "program": "dft", "known_error": "On alloys and other crystals with few anions or none in our tests, it missed measured formation enthalpies by 0.05 eV per atom and volumes by 1.5% on average. Its competing phases and elements may have used any of our builds. Put on one zero, their energies agreed within 0.13 meV per atom in nine of ten, but about one magnetic run in fifty ended in another state."}, "notes": ["A learned potential took the relaxation's first steps, and DFT finished it. No distortion of lower symmetry was looked for, except any that an order of spins or orbitals brings, so the crystal may be unstable against one.", "The values with spin–orbit coupling rest on a further run, with no atom moved. All the others leave it out.", "The hull is built from a list of measured and predicted phases of these elements, in the same method. Most of those were relaxed by a learned potential and then loosely by DFT, which in a few left the potential's cell as it was.", "In our tests the cohesive energies of 22 transition metals missed by 0.4 eV per atom on average, and a compound carries its elements' errors in proportion.", "The states at the Fermi level are averaged over about 0.1 eV.", "A label such as Au1 counts that element's sites, in the structure's order.", "The formation energy is relative to hcp Mg, fcc Ag, fcc Au and hcp Zn.", "Our list of phases has no other structure of this formula, so none was compared."], "structure": {"cell": {"a": 5.985, "b": 4.2, "c": 6.707, "beta": 96.15}, "sites": [["Mg", "2e", 0.06, 0.25, 0.3316], ["Ag", "2e", 0.255, 0.25, 0.7638], ["Au", "2e", 0.6653, 0.25, 0.5184], ["Au", "2e", 0.8222, 0.25, 0.9361], ["Zn", "2e", 0.4638, 0.25, 0.1475]], "relaxed_in": "r²SCAN", "before_relaxation": {"source": "a calculated one from the Alexandria database", "space_group": "P2_1/m", "cell": {"a": 6.298, "b": 4.125, "c": 6.676, "beta": 93.3}, "sites": [["Mg", "2e", 0.0559, 0.25, 0.3287], ["Ag", "2e", 0.2533, 0.25, 0.7616], ["Au", "2e", 0.6672, 0.25, 0.5288], ["Au", "2e", 0.8244, 0.25, 0.9427], ["Zn", "2e", 0.4606, 0.25, 0.1574]]}}, "values": {"formation_energy_eV_per_atom": -0.301, "energy_above_hull_meV_per_atom": 44, "cohesive_energy_eV_per_atom": 2.88, "band_gap_eV": 0.0, "states_at_fermi_level_per_eV_per_atom": 0.24, "unenhanced_sommerfeld_coefficient_mJ_per_K2_per_mol_of_atoms": 0.56, "density_g_per_cm3": 11.72, "volume_Å3_per_atom": 16.76, "magnetic_order": "none", "formation_energy_with_spin_orbit_eV_per_atom": -0.309, "band_gap_with_spin_orbit_eV": 0.0, "states_at_fermi_level_with_spin_orbit_per_eV_per_atom": 0.24, "dimensions_of_bonding": 3, "is_polar": false, "nearest_neighbours_Å": {"Au–Zn": 2.65, "Ag–Zn": 2.72, "Mg–Au": 2.79}, "neighbours": {"Mg": "6 Au (3 at 2.79, 1 at 2.87 and 2 at 2.90 Å), 1 Zn at 2.83 Å, 3 Ag (2 at 2.85 and 1 at 3.01 Å) and 2 Mg at 3.22 Å", "Ag": "3 Zn (2 at 2.72 and 1 at 2.74 Å), 3 Mg (2 at 2.85 and 1 at 3.01 Å) and 6 Au at 2.90 to 3.10 Å", "Au1": "3 Zn (1 at 2.65 and 2 at 3.22 Å), 3 Mg at 2.79 Å, 3 Au (1 at 2.86 and 2 at 2.88 Å) and 3 Ag (2 at 2.90 and 1 at 3.10 Å)", "Au2": "3 Zn (1 at 2.70 and 2 at 2.73 Å), 3 Au (1 at 2.86 and 2 at 3.05 Å), 3 Mg (1 at 2.87 and 2 at 2.90 Å) and 3 Ag (1 at 2.95 and 2 at 2.98 Å)", "Zn": "6 Au (4 at 2.65 to 2.73 and 2 at 3.22 Å), 3 Ag (2 at 2.72 and 1 at 2.74 Å), 1 Mg at 2.83 Å and 2 Zn at 2.95 Å"}, "lowest_mixture_of_other_formulas": [{"formula": "AgAuZn", "space_group": "P6_3/mmc", "share_of_atoms": 0.6, "formation_energy_eV_per_atom": -0.169, "structure_is_by_analogy": true}, {"formula": "MgAu", "space_group": "Pm-3m", "share_of_atoms": 0.4, "formation_energy_eV_per_atom": -0.61, "structure_is_from": "the Materials Project"}], "energy_above_that_mixture_meV_per_atom": 44}, "notes_on_the_results": {"notes": ["No lower state came from starting with parallel spins."]}, "run_times": {"relaxation_and_ground_state": ["The learned potential PET-MAD, first guess at the structure, which DFT may not use (10 atoms): 13 s on 4 vCPUs (Intel Xeon).", "r²SCAN single point, 2 runs (10 atoms): 14 s (200 k-points, light settings) and 15 s (54 k-points, spin-polarised) on 4 vCPUs (AMD EPYC).", "r²SCAN single point, 3 runs (10 atoms): from 7 s (200 k-points, spin-polarised, light settings) to 15 s (504 k-points) on 16 vCPUs (AMD EPYC), summing to 32 s.", "r²SCAN relaxation (10 atoms, 216 k-points, 7 steps): 16 s on 16 vCPUs (AMD EPYC).", "r²SCAN single point with band energies (10 atoms, 288 k-points, bands at 372 k-points): 17 s on 16 vCPUs (AMD EPYC).", "r²SCAN single point with density of states (10 atoms, 120 k-points, 960-point k-mesh for the density of states): 11 s on 16 vCPUs (AMD EPYC).", "r²SCAN+SOC single point with density of states (10 atoms, 120 k-points, 960-point k-mesh for the density of states): 39 s on 16 vCPUs (AMD EPYC).", "Together these used 33 vCPU-minutes."]}}